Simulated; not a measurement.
{"title": "First ligand exchange, on hydroxylated α-Al₂O₃(0001), with 15.3 bridging OH per nm²: SiMe₃(OMe) binds at O–H and loses OMe as MeOH", "sort": "first ligand exchange", "process": "Steps of this sort occur in an inhibitor's adsorption for area-selective deposition. These molecules and this surface are one of many combinations that were calculated for comparison, and need not be a working process.", "equation": "O–H* + SiMe₃(OMe) → O–SiMe₃* + MeOH", "notation": "A star marks what is bound to the surface. Me is methyl and OMe is methoxo.", "surface": "hydroxylated α-Al₂O₃(0001), with 15.3 bridging OH per nm²", "molecules": ["SiMe₃(OMe), methoxytrimethylsilane", "MeOH, methanol"], "series": [{"series": "on several surfaces: SiMe₃(OMe) binds at X–H and loses OMe as MeOH", "what_changes": "the surface", "here": "hydroxylated α-Al₂O₃(0001), with 15.3 bridging OH per nm²"}, {"series": "on hydroxylated α-Al₂O₃(0001), with 15.3 bridging OH per nm²: SiMe₃L binds at O–H and loses L as HL", "what_changes": "the ligand L", "here": "OMe"}, {"series": "on hydroxylated α-Al₂O₃(0001), with 15.3 bridging OH per nm²: a precursor of Si binds at O–H and loses OMe as MeOH", "what_changes": "the rest of the precursor", "here": "SiMe₃(OMe)"}], "method": {"slab": "The slab was cut from the bulk crystal, with 4 Al–O₃–Al layers, of which the lowest is held. Each outer Al was replaced by three H. Its back is bare and relaxed. The cell has r²SCAN+rVV10's own lattice constants. For this record DFT relaxed all but the 35 held atoms of the slab's 154 (Al₄₉H₂₁O₈₄), in a periodic cell of 12.58 by 12.58 Å at 120° (1.37 nm²) that is 25 Å high.", "dft": "Plane-wave PAW DFT in our DFT code, with a cutoff of 540 eV (around which the plane waves fade out), the Γ point alone, Gaussian smearing of 0.01 eV and a dipole correction. Each gas is one molecule in a box, at the same cutoff. Structures were converged on r²SCAN+rVV10's own forces, to 0.03 eV/Å unless a doubt says otherwise, by our optimiser, in which a learned potential only chooses the next point. Each energy is then a single point with a search for lower electronic states, magnetic ones included. The values in HSE06-D3(BJ), rev-vdW-DF2, RPBE and ωB97M-V are such single points on r²SCAN+rVV10's structures, and not those methods' own minima or saddles. RPBE has no dispersion term, so can put a state that dispersion binds, as it does a large adsorbed molecule, far too high.", "search": "Paths were searched with the potential PET-MAD (PET-MAD-S 1.6, learned from r²SCAN without spin), with D3(BJ) added. From 9 choices of reacting atoms it relaxed 224 poses with the bonds half made, tried to climb from 32 of them to saddles, and drove the bonds from 20 other starts, and found 32 paths, repeats included. The choices were of these sorts: at an OH bonded to two Al, with that group's own hydrogen; at an OH bonded to two Al, with the proton of a neighbour, an OH bonded to two Al. A second learned potential made 189 further searches for saddles and relaxed 200 poses of the adsorbed gas. 5 of the lowest paths were then tried in DFT. The record gives one that runs downhill from the gas if there is one, and otherwise the lowest, preferring those without side reactions. Each saddle has a negative curvature in DFT, and was followed down on both sides. A lower path, or another reaction altogether, may exist. Any barrier between the gas and the path's start wasn't searched for in DFT.", "zero_point_terms": "They are harmonic, from the vibrations of 13 atoms at and around the reacting bonds, with all the others held. Each is for r²SCAN+rVV10's own states, and needn't suit a method whose value is between others. None is given for a value whose free molecule isn't wholly among those atoms. ", "warnings": "The optimiser's points go through the program's interface for dynamics, which can warn of a trajectory's energy whenever the search jumps to an unrelated structure. A real change of electronic state at a given structure shows against its single point, and is then listed as a doubt."}, "known_errors": ["This sort of step missed our check against measurements. Against 4 measured apparent activation energies, of silanes with silica's OH and of water with Al–CH₃, with zero-point terms added, r²SCAN+rVV10 was off by 0.27 eV on average (31% of their mean size), and too low in 2. On the same structures the error was 0.26 eV (30%) in HSE06-D3(BJ), 0.28 eV (33%) in rev-vdW-DF2, 0.48 eV (56%) in RPBE. Of 5 differences over 0.3 eV between those cases, r²SCAN+rVV10 had the right sign in 3, and was off by 0.45 eV (55%) on average. One reference was measured in supercritical CO₂, and one is our slope through two measured rates. No barrier of a metal precursor, or on a nitride, was checked. As a rough test of energies, one molecule's ligand exchanges in r²SCAN+rVV10 released this share of a whole cycle's measured heat, which includes the film's condensation: 72% for Al₂O₃.", "In 97 random steps of this kind, searched with one potential, a second search with twice the tries found a path more than 0.1 eV lower, or one with no barrier, in 16, where barriers averaged 0.9 eV. Three slower ones hadn't ended, and neither search can find a mechanism that wasn't among its routes.", "On our structures, mostly of non-metals, VASP's single points repeated 133 of r²SCAN+rVV10's barriers to 0.008 eV on average (1% of their mean size), and 159 reaction energies to 0.012 eV (1%). A finer k-mesh moved such values by under 0.01 eV on average (under 1%), and by 0.17 eV at most.", "Energies are electronic ones, extrapolated to no smearing, with no zero-point, thermal or entropy terms and no spin–orbit coupling. They hold for this slab and coverage, and the slab's size wasn't varied for this case."], "doubts": ["Some of these results are doubtful; see the notes after them."], "reacting_bonds": {"site_and_mechanism": "at an OH bonded to two Al, with the proton of a neighbour, an OH bonded to two Al", "bonds_to_form": ["H135–O169", "Si155–O128"], "bonds_to_break": ["O114–H135", "Si155–O169"]}, "outcome": "Two saddles were found on the path. The path's largest rise is from the path's start to the products apart.", "values": [{"quantity": "barrier", "definition": "The energy of saddle 2 less that of the path's start. It's the path's largest rise from a minimum to a later saddle.", "eV": {"r²SCAN+rVV10": 1.6, "HSE06-D3(BJ)": 1.59, "rev-vdW-DF2": 1.51, "RPBE": 2.03, "ωB97M-V": 1.69}, "agreement": "The slab's 4 methods with dispersion span 0.18 eV, or 11% of r²SCAN+rVV10's value.", "zero_point_term_to_add_eV": {"r²SCAN+rVV10": -0.11}}, {"quantity": "saddle's energy from the gas", "definition": "The energy of saddle 2 less that of the reactants apart. It's negative where the saddle lies below the gas's level.", "eV": {"r²SCAN+rVV10": 0.88, "HSE06-D3(BJ)": 0.79, "rev-vdW-DF2": 0.85, "RPBE": 2.23, "ωB97M-V": 0.93}, "agreement": "The slab's 4 methods with dispersion agree on the sign, and span 0.14 eV, or 16% of r²SCAN+rVV10's value. RPBE, without dispersion, has the same sign as r²SCAN+rVV10."}, {"quantity": "reverse barrier, out of an earlier well", "definition": "The energy of saddle 1 less that of intermediate 1. It's the largest such rise on the way back from the path's end. In RPBE, another of the path's saddles or minima gives a larger value, which is the one given. Intermediate 1 comes before the step's own change is complete, and from the path's end back to it the largest rise is only 0.04 eV in r²SCAN+rVV10.", "eV": {"r²SCAN+rVV10": 0.18, "HSE06-D3(BJ)": 0.2, "rev-vdW-DF2": 0.16, "RPBE": 0.06, "ωB97M-V": 0.16}, "agreement": "The slab's 4 methods with dispersion span 0.04 eV, or 22% of r²SCAN+rVV10's value.", "zero_point_term_to_add_eV": {"r²SCAN+rVV10": -0.01}}, {"quantity": "largest rise", "definition": "Each method's own largest rise from one state to a later one, between the reactants and the products, among the states that it calculated. In r²SCAN+rVV10 it's from the path's start to the products apart.", "eV": {"r²SCAN+rVV10": 2.31, "HSE06-D3(BJ)": 2.24, "rev-vdW-DF2": 2.15, "RPBE": 2.23, "ωB97M-V": 2.25}, "agreement": "The slab's 4 methods with dispersion span 0.16 eV, or 7% of r²SCAN+rVV10's value."}, {"quantity": "adsorption energy", "definition": "The energy of the path's start less that of the reactants apart. It's negative where the gas binds, before it reacts. Only places near the reacting sites were searched.", "eV": {"r²SCAN+rVV10": -0.73, "HSE06-D3(BJ)": -0.8, "rev-vdW-DF2": -0.65, "RPBE": 0.2, "ωB97M-V": -0.77}, "agreement": "The slab's 4 methods with dispersion agree on the sign, and span 0.15 eV, or 21% of r²SCAN+rVV10's value. RPBE, without dispersion, has the opposite sign to r²SCAN+rVV10."}, {"quantity": "reaction energy", "definition": "The energy of the products apart less that of the reactants apart. It's negative where the step releases energy. The surface after was relaxed from this path's end, and may not be in its lowest form.", "eV": {"r²SCAN+rVV10": 1.58, "HSE06-D3(BJ)": 1.44, "rev-vdW-DF2": 1.5, "RPBE": 2.19, "ωB97M-V": 1.48}, "agreement": "The slab's 4 methods with dispersion agree on the sign, and span 0.14 eV, or 9% of r²SCAN+rVV10's value. RPBE, without dispersion, has the same sign as r²SCAN+rVV10."}, {"quantity": "reaction energy to the lowest product found", "definition": "The same equation's energy, to the lowest product of a separate search over sites and conformers, which a learned potential proposed and DFT relaxed. No path to that product was calculated. This case's series take this value. Its route or site, before it relaxed: at an OH bonded to two Al, with that group's own hydrogen. In it O114 is bonded to Si155, Al110 and Al100; Si155 is bonded to O114, C160, C156 and C164.", "eV": {"r²SCAN+rVV10": -0.04, "HSE06-D3(BJ)": -0.19, "rev-vdW-DF2": 0.02, "RPBE": 0.81, "ωB97M-V": -0.13}, "agreement": "The slab's 4 methods with dispersion lie on both sides of zero, and span 0.21 eV. RPBE, without dispersion, has the opposite sign to r²SCAN+rVV10."}, {"quantity": "reaction energy before anything leaves", "definition": "The energy of the path's end less that of the reactants apart.", "eV": {"r²SCAN+rVV10": 0.84, "HSE06-D3(BJ)": 0.75, "rev-vdW-DF2": 0.84, "RPBE": 2.17, "ωB97M-V": 0.84}, "agreement": "The slab's 4 methods with dispersion agree on the sign, and span 0.09 eV, or 11% of r²SCAN+rVV10's value. RPBE, without dispersion, has the same sign as r²SCAN+rVV10."}, {"quantity": "desorption energy of what leaves", "definition": "The energy of the products apart less that of the path's end. It includes the surface's relaxation afterwards, and no barrier to it was searched for.", "eV": {"r²SCAN+rVV10": 0.74, "HSE06-D3(BJ)": 0.7, "rev-vdW-DF2": 0.66, "RPBE": 0.02, "ωB97M-V": 0.65}, "agreement": "The slab's 4 methods with dispersion agree on the sign, and span 0.09 eV, or 12% of r²SCAN+rVV10's value."}], "notes": ["No rate is given, since the barrier or the vibrations that were calculated don't support one."], "states": {"about": "All of these are r²SCAN+rVV10's, unless a key names another method. An atom's number is its place in the cell, and a bonded neighbour is any atom within about 1.3 times the sum of the covalent radii, which at a saddle can be a mere contact. Energies count from the surface before the step, with any arriving gas far away. An imaginary wavenumber is from DFT's curvature along a direction that the optimiser's model gave, so its size is a lower limit. Stiff vibrations are the harmonic ones above 1300 cm⁻¹, of the atoms around the reacting bonds alone. A slab's gap and edges are those of the whole thin slab at its k-points, surface states and underside included, so they aren't the material's own. Where a molecule has no bound empty level, its LUMO is a state of its box. The dipole is the whole cell's, and is positive where its positive end is on top.", "in_order": [{"state": "the surface before the step", "is": "a minimum", "lengths_Å": {"O114–H135": 0.96}, "stiff_vibrations_per_cm": [3615, 3837], "bonded_neighbours_Å": {"O114": "H135 0.96, Al110 1.83, Al100 1.94", "O128": "H151 0.97, Al109 1.82, Al100 1.93", "H135": "O114 0.96"}, "bader_charges_e": {"O114": -1.43, "O128": -1.5, "H135": 0.57}, "gap_eV": {"r²SCAN+rVV10": 5.0, "HSE06-D3(BJ)": 5.69}, "band_edges_from_the_vacuum_eV": {"r²SCAN+rVV10": {"highest_filled": -5.57, "lowest_empty": -0.57}, "HSE06-D3(BJ)": {"highest_filled": -6.32, "lowest_empty": -0.63}}, "dipole_e_Å": 0.84}, {"state": "the arriving gas", "is": "a molecule of SiC₄H₁₂O", "lengths_Å": {"Si155–O169": 1.65}, "bonded_neighbours_Å": {"Si155": "O169 1.65, C156 1.86, C160 1.87, C164 1.87", "O169": "C168 1.41, Si155 1.65"}, "bader_charges_e": {"Si155": 3.05, "O169": -1.42}, "homo_lumo_gap_eV": {"r²SCAN+rVV10": 6.26, "HSE06-D3(BJ)": 6.7}}, {"state": "the path's start", "is": "a minimum", "energy_eV": -0.73, "lengths_Å": {"H135–O169": 2.08, "Si155–O128": 3.69, "O114–H135": 0.96, "Si155–O169": 1.67}, "stiff_vibrations_per_cm": [3619, 3773], "bonded_neighbours_Å": {"O114": "H135 0.96, Al110 1.81, Al100 1.92", "O128": "H151 0.97, Al109 1.81, Al100 1.92", "H135": "O114 0.96", "Si155": "O169 1.67, C160 1.85, C164 1.87, C156 1.87", "O169": "C168 1.43, Si155 1.67"}, "bader_charges_e": {"O114": -1.46, "O128": -1.5, "H135": 0.59, "Si155": 3.04, "O169": -1.41, "sum over the atoms from the gas": 0.01}, "gap_eV": {"r²SCAN+rVV10": 4.83, "HSE06-D3(BJ)": 5.44}, "dipole_e_Å": 1.01}, {"state": "saddle 1", "is": "a saddle", "energy_eV": 0.84, "lengths_Å": {"H135–O169": 1.61, "Si155–O128": 2.18, "O114–H135": 0.98, "Si155–O169": 1.76}, "angles_deg": {"O114–H135–O169": 158, "Si155–O169–H135": 116, "O169–Si155–O128": 77}, "imaginary_wavenumber_per_cm": 151, "stiff_vibrations_per_cm": [3364, 3484], "bonded_neighbours_Å": {"O114": "H135 0.98, Al110 1.79, Al100 1.86", "O128": "H151 0.98, Al109 1.90, Si155 2.18", "H135": "O114 0.98", "Si155": "O169 1.76, O128 2.18, C164 1.89, C156 1.91, C160 1.92", "O169": "C168 1.42, Si155 1.76"}, "bader_charges_e": {"O114": -1.52, "O128": -1.47, "H135": 0.64, "Si155": 3.02, "O169": -1.37}, "gap_eV": {"r²SCAN+rVV10": 5.06, "HSE06-D3(BJ)": 5.63}, "dipole_e_Å": 0.61, "other_bonds_since_the_reactants": "Al100–O128 parted"}, {"state": "intermediate 1", "is": "a minimum", "energy_eV": 0.66, "lengths_Å": {"H135–O169": 1.55, "Si155–O128": 1.81, "O114–H135": 0.99, "Si155–O169": 1.88}, "stiff_vibrations_per_cm": [1328, 3115, 3244], "bonded_neighbours_Å": {"O114": "H135 0.99, Al110 1.78, Al100 1.85", "O128": "H151 0.99, Si155 1.81, Al109 1.96", "H135": "O114 0.99", "Si155": "O128 1.81, O169 1.88, C164 1.91, C156 1.91, C160 1.97", "O169": "C168 1.40, Si155 1.88"}, "bader_charges_e": {"O114": -1.54, "O128": -1.52, "H135": 0.65, "Si155": 3.06, "O169": -1.34}, "gap_eV": {"r²SCAN+rVV10": 4.54, "HSE06-D3(BJ)": 5.08}, "dipole_e_Å": 0.43, "other_bonds_since_the_reactants": "Al100–O128 parted"}, {"state": "saddle 2", "is": "a saddle", "energy_eV": 0.88, "lengths_Å": {"H135–O169": 1.34, "Si155–O128": 1.74, "O114–H135": 1.08, "Si155–O169": 2.65}, "angles_deg": {"O114–H135–O169": 164, "Si155–O169–H135": 95, "O169–Si155–O128": 84}, "imaginary_wavenumber_per_cm": 44, "stiff_vibrations_per_cm": [1331, 1459, 1860, 3279], "bonded_neighbours_Å": {"O114": "H135 1.08, Al110 1.76, Al100 1.82", "O128": "H151 0.99, Si155 1.74, Al109 1.99", "H135": "O114 1.08", "Si155": "O128 1.74, C164 1.87, C156 1.87, C160 1.90", "O169": "C168 1.38"}, "bader_charges_e": {"O114": -1.58, "O128": -1.54, "H135": 0.65, "Si155": 3.02, "O169": -1.24}, "gap_eV": {"r²SCAN+rVV10": 4.15, "HSE06-D3(BJ)": 4.87}, "dipole_e_Å": 0.49, "other_bonds_since_the_reactants": "Al100–O128 parted"}, {"state": "the path's end", "is": "a minimum", "energy_eV": 0.84, "lengths_Å": {"H135–O169": 1.06, "Si155–O128": 1.72, "O114–H135": 1.39, "Si155–O169": 3.19}, "stiff_vibrations_per_cm": [1332, 1556, 2076, 3276], "bonded_neighbours_Å": {"O114": "Al110 1.74, Al100 1.78", "O128": "H151 0.99, Si155 1.72, Al109 1.98", "H135": "O169 1.06", "Si155": "O128 1.72, C164 1.86, C156 1.86, C160 1.88", "O169": "H135 1.06, C168 1.40"}, "bader_charges_e": {"O114": -1.62, "O128": -1.54, "H135": 0.64, "Si155": 3.02, "O169": -1.23}, "gap_eV": {"r²SCAN+rVV10": 4.49, "HSE06-D3(BJ)": 5.22}, "dipole_e_Å": 0.63, "other_bonds_since_the_reactants": "Al100–O128 parted"}, {"state": "the surface after the step", "is": "a minimum", "lengths_Å": {"Si155–O128": 1.71}, "stiff_vibrations_per_cm": [1339, 3190], "bonded_neighbours_Å": {"O114": "Al110 1.74, Al100 1.78", "O128": "H151 1.00, Si155 1.71, Al109 1.97", "Si155": "O128 1.71, C156 1.86, C164 1.86, C160 1.88"}, "bader_charges_e": {"O114": -1.66, "O128": -1.56, "Si155": 3.04}, "gap_eV": {"r²SCAN+rVV10": 4.0, "HSE06-D3(BJ)": 4.69}, "band_edges_from_the_vacuum_eV": {"r²SCAN+rVV10": {"highest_filled": -4.55, "lowest_empty": -0.55}, "HSE06-D3(BJ)": {"highest_filled": -5.34, "lowest_empty": -0.65}}, "dipole_e_Å": 0.85, "other_bonds_since_the_reactants": "Al100–O128 parted"}, {"state": "the leaving gas", "is": "a molecule of CH₄O", "lengths_Å": {"H135–O169": 0.96}, "stiff_vibrations_per_cm": [1360, 3832], "bonded_neighbours_Å": {"H135": "O169 0.96", "O169": "H135 0.96, C168 1.42"}, "bader_charges_e": {"H135": 0.56, "O169": -1.11}, "homo_lumo_gap_eV": {"r²SCAN+rVV10": 6.43, "HSE06-D3(BJ)": 7.07}}]}, "structures": {"about": "Positions in Å of the reacting groups and the atoms that hold them, with the vacuum along +z. The slab is periodic in its plane, so two bonded atoms may be printed a cell apart. The minima and saddles are r²SCAN+rVV10's.", "the path's start": "Al100 1.79 5.18 11.40; Al109 3.57 3.13 11.72; Al110 2.67 7.79 11.73; O114 1.54 6.67 12.58; O128 3.18 4.65 12.62; H135 1.80 6.36 13.46; H151 3.92 5.28 12.63; Si155 2.50 5.10 16.22; C156 2.02 5.29 18.01; H157 2.81 4.89 18.65; H158 1.10 4.74 18.24; H159 1.86 6.33 18.30; C160 2.87 3.35 15.76; H161 3.78 2.98 16.26; H162 2.05 2.67 16.01; H163 3.02 3.33 14.68; C164 3.95 6.20 15.83; H165 4.75 6.09 16.57; H166 3.66 7.26 15.82; H167 4.36 5.95 14.85; C168 0.37 6.65 15.54; O169 1.19 5.52 15.26; H170 -0.01 6.61 16.56; H171 -0.46 6.63 14.83; H172 0.93 7.58 15.40", "saddle 1": "Al100 1.72 5.21 11.31; Al109 3.59 3.13 11.78; Al110 2.69 7.77 11.73; O114 1.56 6.62 12.52; O128 3.31 4.54 13.02; H135 1.73 6.28 13.42; H151 4.07 5.15 12.90; Si155 3.13 4.50 15.19; C156 2.18 3.40 16.43; H157 2.84 2.83 17.09; H158 1.62 2.68 15.83; H159 1.45 3.92 17.05; C160 4.66 3.35 15.25; H161 4.92 3.35 16.31; H162 4.48 2.30 15.00; H163 5.55 3.71 14.73; C164 4.03 6.06 15.78; H165 4.39 5.93 16.80; H166 3.42 6.97 15.75; H167 4.92 6.21 15.16; C168 0.78 5.90 15.63; O169 1.63 5.28 14.68; H170 -0.02 5.23 15.94; H171 0.33 6.78 15.16; H172 1.33 6.22 16.52", "saddle 2": "Al100 1.67 5.24 11.31; Al109 3.61 3.09 11.74; Al110 2.68 7.75 11.75; O114 1.62 6.58 12.53; O128 3.45 4.53 13.11; H135 1.41 6.30 13.54; H151 4.13 5.20 12.87; Si155 3.44 4.39 14.85; C156 2.11 3.23 15.47; H157 2.54 2.26 15.74; H158 1.31 3.08 14.75; H159 1.66 3.66 16.36; C160 5.00 3.46 15.41; H161 4.97 3.54 16.51; H162 5.00 2.38 15.21; H163 5.97 3.87 15.12; C164 3.74 6.08 15.56; H165 3.47 6.07 16.62; H166 3.13 6.85 15.09; H167 4.80 6.34 15.50; C168 0.35 6.30 15.60; O169 1.10 5.62 14.66; H170 0.17 5.69 16.50; H171 -0.65 6.59 15.21; H172 0.84 7.23 15.94", "the path's end": "Al100 1.66 5.26 11.34; Al109 3.62 3.10 11.74; Al110 2.65 7.72 11.78; O114 1.63 6.55 12.57; O128 3.48 4.52 13.10; H135 1.17 6.38 13.87; H151 4.07 5.28 12.84; Si155 3.52 4.37 14.81; C156 2.04 3.43 15.43; H157 2.35 2.48 15.86; H158 1.32 3.22 14.63; H159 1.52 4.02 16.19; C160 4.99 3.35 15.42; H161 4.95 3.44 16.51; H162 4.90 2.28 15.21; H163 5.98 3.69 15.12; C164 3.81 6.08 15.49; H165 3.68 6.06 16.57; H166 3.09 6.80 15.08; H167 4.83 6.40 15.28; C168 0.06 7.05 15.43; O169 0.80 6.04 14.81; H170 -0.14 6.76 16.47; H171 -0.91 7.22 14.94; H172 0.61 8.01 15.46"}, "notes_on_the_results": {"doubts": ["This path's product lies 1.6 eV above the lowest that was found in r²SCAN+rVV10, so the rise to it is this path's alone, and the step's may be far lower."]}, "run_times": ["search for the step's paths with the learned potential PET-MAD and D3(BJ) (172 atoms): 11,770 s on 16 vCPUs (AMD EPYC).", "first guesses at the step's saddles with the learned potential PET-MAD and D3(BJ) (172 atoms): 966 s on 16 vCPUs (AMD EPYC).", "searches for saddles and their ends with a learned potential, and not DFT, 3 runs (172 atoms): 47 to 678 s each on one shared H100.", "turning groups about their bonds, with no energies: 3 s on 4 vCPUs (AMD EPYC).", "relaxations with a learned potential, and not DFT, 2 runs (166 to 172 atoms): 25 to 44 s each on one shared H100.", "checks of the proposed structures with the learned potential PET-MAD and D3(BJ), 2 runs (172 atoms): 62 to 1,167 s each on 8 vCPUs (AMD EPYC, Intel Xeon).", "r²SCAN+rVV10 relaxation in our DFT code, with the learned potential PET-MAD choosing the steps, 10 runs (154 to 172 atoms): 34 to 121 s each on 16 vCPUs (AMD EPYC, Intel Xeon).", "r²SCAN+rVV10 single point in our DFT code, with a search for lower electronic states, 15 runs (154 to 172 atoms): 48 to 194 s each on 16 vCPUs (AMD EPYC, Intel Xeon).", "r²SCAN+rVV10 relaxation of a molecule in our DFT code, with the learned potential PET-MAD choosing the steps, 3 runs (6 to 18 atoms): 27 to 40 s each on 8 vCPUs (AMD EPYC).", "r²SCAN+rVV10 single point of a molecule in our DFT code, with a search for lower electronic states, 3 runs (6 to 18 atoms): 22 to 50 s each on 8 vCPUs (AMD EPYC).", "r²SCAN+rVV10 search for saddles and their ends in our DFT code, with the learned potential PET-MAD choosing the steps (172 atoms): 2,108 s on 16 vCPUs (Intel Xeon).", "search for the lowest product with the learned potential PET-MAD and D3(BJ) (172 atoms): 562 s on 16 vCPUs (AMD EPYC).", "rev-vdW-DF2 single point in our DFT code, with a search for lower electronic states, 3 runs (154 to 172 atoms): 30 to 64 s each on 16 vCPUs (AMD EPYC, Intel Xeon).", "RPBE single point in our DFT code, with a search for lower electronic states, 3 runs (154 to 172 atoms): 27 to 47 s each on 16 vCPUs (AMD EPYC).", "HSE06-D3(BJ) single point in our DFT code, with a search for lower electronic states, 2 runs (166 to 172 atoms): 17 to 19 s each on one H200.", "ωB97M-V single point in our DFT code, with a search for lower electronic states, 3 runs (154 to 172 atoms): 21 to 27 s each on one H200.", "rev-vdW-DF2 single point of a molecule in our DFT code, with a search for lower electronic states, 2 runs (6 to 18 atoms): 23 to 39 s each on 8 vCPUs (AMD EPYC, Intel Xeon).", "RPBE single point of a molecule in our DFT code, with a search for lower electronic states, 2 runs (6 to 18 atoms): 14 to 22 s each on 8 vCPUs (AMD EPYC, Intel Xeon).", "HSE06-D3(BJ) single point of a molecule in our DFT code, with a search for lower electronic states, 2 runs (6 to 18 atoms): 24 to 59 s each on 8 vCPUs (AMD EPYC, Intel Xeon).", "ωB97M-V single point of a molecule in our DFT code, with a search for lower electronic states, 2 runs (6 to 18 atoms): 50 to 114 s each on 8 vCPUs (AMD EPYC).", "HSE06-D3(BJ) single point in our DFT code, with a search for lower electronic states (154 atoms): 18 s on one H100.", "rev-vdW-DF2 single points on 5 structures in our DFT code, with a search for lower electronic states (172 atoms): 314 s on 16 vCPUs (AMD EPYC).", "RPBE single points on 5 structures in our DFT code, with a search for lower electronic states (172 atoms): 244 s on 16 vCPUs (Intel Xeon).", "HSE06-D3(BJ) single points on 5 structures in our DFT code, with a search for lower electronic states (172 atoms): 87 s on one H200.", "ωB97M-V single points on 5 structures in our DFT code, with a search for lower electronic states (172 atoms): 125 s on one H200.", "r²SCAN+rVV10 force constants by finite differences in our DFT code, 7 runs (154 to 172 atoms): 297 to 980 s each on 16 vCPUs (AMD EPYC, Intel Xeon).", "r²SCAN+rVV10 force constants by finite differences in our DFT code, 2 runs (6 to 18 atoms): 63 to 220 s each on 8 vCPUs (AMD EPYC)."]}